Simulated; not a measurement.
{"formula": "Be2MnF6", "space_group": "C2/c", "property": "magnetic ordering temperature, exchange couplings and magnons", "method": {"name": "r²SCAN+U (U = 1.7 eV on Mn) fit to collinear orders' energies, with a classical Monte Carlo", "program": "The DFT code and UppASD 6.0.2", "known_error": "On oxides and fluorides with a U it was mostly too low, and came within a quarter of the measured ordering temperature for 7 of 9 in our first test but only 1 of 11 in a second, where it gave 0.1 to 2 times the measured one, and it was far too high for a ferromagnetic iodide."}, "notes": ["These values belong to the calculated collinear order, which may well not be the real one, and another order would have others.", "The couplings are from the energies of collinear orders, with the relaxed crystal held. 16 runs were made, in cells of up to 36 atoms. The k-meshes have 24 to 45 points.", "The model leaves out anisotropy, which can hold a collinear order against a small gain.", "The Curie–Weiss temperature is much rougher than an ordering temperature, and can have the wrong sign where couplings compete.", "A coupling's neighbours are the number of such pairs that an atom of its first site has, on average.", "With the same couplings, quantum spins S would have mean-field and Curie–Weiss temperatures (S + 1)/S times as large as these classical ones.", "With a U the couplings and magnons may still be too strong. Classical spins order too low, which can hide that in the temperature.", "The remaining notes are on the crystal's structure and ground state.", "In our tests on five chlorides and bromides, the gap in r²SCAN with a U was up to 1.5 eV too narrow. We have tested no fluoride, whose gap may be several eV too narrow.", "r²SCAN+U can choose the wrong magnetic order, or give one to a crystal that really has none."], "caution": "Some of these results are doubtful; see the notes after them.", "values": {"curie_temperature_K": null, "mean_field_temperature_K": null, "curie_weiss_temperature_K": 4.1, "model_keeps_the_order": false, "magnon_bandwidth_meV": null, "mean_spins_with_what_they_induce_μB": {"Mn": 5.0}, "chief_couplings": [{"pair": "Mn–Mn", "distance_Å": 3.38, "neighbours": 2, "J_meV": 0.58}, {"pair": "Mn–Mn", "distance_Å": 5.15, "neighbours": 2, "J_meV": 0.01}, {"pair": "Mn–Mn", "distance_Å": 5.25, "neighbours": 2, "J_meV": 0.01}, {"pair": "Mn–Mn", "distance_Å": 6.59, "neighbours": 2, "J_meV": 0.0}, {"pair": "Mn–Mn", "distance_Å": 6.62, "neighbours": 4, "J_meV": -0.04}, {"pair": "Mn–Mn", "distance_Å": 7.28, "neighbours": 2, "J_meV": 0.0}, {"pair": "Mn–Mn", "distance_Å": 7.38, "neighbours": 4, "J_meV": 0.0}]}, "structure": {"cell": {"a": 9.709, "b": 9.009, "c": 5.148, "beta": 108.54}, "sites": [["Be", "8f", 0.2021, 0.0791, 0.2297], ["Mn", "4e", 0, 0.3782, 0.25], ["F", "8f", 0.1263, 0.4338, 0.6612], ["F", "8f", 0.1474, 0.0072, 0.4554], ["F", "8f", 0.1535, 0.2404, 0.1927]], "relaxed_in": "r²SCAN+U (U = 1.7 eV on Mn)", "starting_structure": "a calculated one from the Alexandria database"}, "ground_state": {"method": "r²SCAN+U", "program": "dft", "energy_above_hull_meV_per_atom": 18, "magnetic_order": "ferromagnetic", "kind_of_order_is_decided_in_this_method": false}, "notes_on_the_results": {"notes": ["They are fitted to E = −Σ J e·e over pairs of unit vectors, so a positive J favours parallel spins. There are 7 couplings, out to 7.4 Å, which take in those of longer bonds. The fit misses the energies by 0.00 meV per spin, where those energies span 1.3 meV per spin. One of the orders lies 0.12 meV per spin below the calculated order.", "All of one atom's couplings add up to: Mn +1.05 meV.", "Cooled in UppASD, the model ends in another collinear order, 0.12 meV per spin below this order. That gain is 19.1% of the cooled state's energy. In that state the Mn–Mn pairs at 5.25 Å that are parallel in this order have a mean cosine of −1.00, and the Mn–Mn pairs at 6.62 Å that are parallel in this order have a mean cosine of −1.00.", "In a classical Monte Carlo (UppASD) the cooled state orders at 2.0 K, against 5.0 K in mean field. Since that state isn't the collinear order that was calculated, neither of its temperatures is given as a value.", "The remaining notes are on the crystal's structure and ground state.", "The magnetic order is undecided, since the lowest states are too close to rank with confidence.", "The gap depends on the order: in r²SCAN+U and on the same k-points, another state, with opposed spins and no net moment, has a gap that is 0.35 eV wider."]}, "run_times": {"this_property": ["r²SCAN+U single point, 2 runs (18 atoms, 45 k-points, spin-polarised): 17 to 34 s each on 4 vCPUs (Intel Xeon).", "r²SCAN+U single point, 14 runs (36 atoms, spin-polarised): from 11 s (30 k-points) to 26 s (3×3×3 k-mesh) on 16 vCPUs (Intel Xeon), summing to 3.7 min.", "UppASD, classical Heisenberg Monte Carlo temperature scan with the model's ground state (2 spins and 18 couplings per cell, supercells of some thousands of spins): 22 s on 16 vCPUs (Intel Xeon).", "Together these used 68 vCPU-minutes."]}}